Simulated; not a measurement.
{"film": "amorphous In–Zn oxide (In:Zn = 1:1)", "defect": "one added O", "series": "Added O atoms in amorphous In–Zn oxide (In:Zn = 1:1), from site to site", "method": "Plane-wave PAW DFT in our DFT code, at the one k-point (¼, ¼, ¼) and at the film's own fixed lattice. r²SCAN found the structures, with the middle of a smooth cutoff at 330 eV in the searches and then at 540 eV. HSE06, DD-PBE0 and HISS are single points at those structures, at 510 eV. DD-PBE0 has 1/ε∞ = 0.248 of exact exchange, by the film's calculated ε∞, and HISS is a double range-separated hybrid. An even number of electrons was relaxed without spin, and then tested for a lower magnetic state in r²SCAN, but in the hybrids only at a peroxide's saddles with a narrow gap. \"HSE06, relaxed\" is no single point, but has each structure converged again in HSE06. At each charge DFT relaxed starting structures about the site. Where a first round of those gave a form of the wanted sort, with an even number of electrons, a learned potential proposed more. The lowest form of that sort was taken, which needn't be the lowest in the cell. Where hops were searched, it then settled, step by step, into any lower minimum that it reaches with its charge kept, either over less than 0.2 eV or, if that minimum is no hop away, by a way no higher than its lowest hop. The film wasn't annealed about it. At −2 the added O is an oxide ion like the rest, and is taken to be the one that is left over when all O are matched to the perfect film's sites by the least movement. At 0 two O are bonded, as a peroxide. The first starts lay within about 3.5 Å of the chosen O, and were followed wherever they relaxed to. The charge −1, which has one hole within 4.2 Å of the added O, was searched from their forms. A single hole counts as trapped if two atoms have at least 0.45 of its spin in r²SCAN, by Hirshfeld's moments. r²SCAN tends to spread a hole, and to distort the film too little about it. It may find none where a hybrid would, and the hybrids' single points may bind one too weakly. That, or a missed form, would make the correlation energy U too low. So a hole was also relaxed in HSE06 directly, with the metals pushed back from one O near the defect, and the spin set there. It began from r²SCAN's lowest minimum, or from the form with no hole, and r²SCAN's starts may include its result. In \"HSE06, relaxed\", levels and comparisons between sites take the lower of the two forms, unless that hole went over 4.2 Å away. Where it's over 0.1 eV the lower, those comparisons leave out the other methods' values that involve this charge, as a film's means always do. They leave out those values in every method where HSE06's hole didn't stay at the defect, and r²SCAN's lies over 0.2 eV above one that spread or went elsewhere. A formation energy has the Fermi level at the same method's conduction edge, counts O from ½O₂ at rest, and has Kumagai and Oba's correction for a charge's images. A level (q/q′) is the Fermi level at which those charges' lowest forms tie. Unless they say otherwise, levels are counted from the same method's conduction edge in the perfect cell, with its atoms at rest, so a positive one is in the band. The valence edge is that cell's highest filled level, and a level under it means that the holes would rather be in the band. Two charges' forms may lie at different places, and what is calculated from both then includes the energy of that move. The edges are from a 2×2×2 mesh through Γ. Electrons that spread over more than a quarter of the atoms are the band's, and give no value. Atoms' charges and spins, lengths and harmonic wavenumbers are r²SCAN's, the last with all but the defect's own atoms held. A free energy adds the ideal gases, those atoms' modes and an O₂'s spin states, less the chosen O's three modes for each O of the film that those atoms include or replace, and no other change in the film's vibrations or edges. To see whether the glass itself had relaxed, each of r²SCAN's forms was undone and relaxed, which can miss a gain. A form one hop away wasn't, and may include one. It's the end of a hop that was recorded, and others may end lower. In, Ga and Zn count as bonded to O, F or N within 2.65, 2.35 and 2.5 Å, and to Cl within 0.35 more. Two anions are bonded within 2.1 Å, or 2.3 with Cl. A metal's count of O leaves out an added O₂. Its bond to O is broken or made if it passes that length by 0.15 Å on both sides. Coordinates are in Å from the middle of the defect's anions, or from the O that has most of a lone hole, as are a form's distances to the chosen site and to other forms. The film's change leaves out any atom that is added or taken out, with its bonds.", "film's_making": "The film is modelled by 7 cubic, periodic and stoichiometric cells of 162 atoms, with no surface and no hydrogen of their own. A learned potential cooled each from a melt, at 10 K/ps from 1,900 to 700 K, at no pressure. 5 more of this film's cells were dropped for beginning to crystallise. r²SCAN relaxed the cells to zero pressure, though a cube keeps a shear stress of about 1 GPa, and aged them: it put a vacancy (neutral, and +2) or a proton at each O, or a hydride beside each metal atom, relaxed, undid that and relaxed again, and kept any form that was over 0.04 eV lower with no O–O or metal–metal bond. A wider search can still find lower ones. A sputtered or ALD film isn't made so, and its structure may differ.", "known_errors": "At 30 sites of ten such defects in three compositions, r²SCAN's search was repeated with up to twice the starts and other random shakes. Of their 55 forms, 51 kept their energy within 0.05 eV. The other four differed by 0.3 to 0.5 eV (20 to 35% of r²SCAN's mean gap), two each way, so a search can miss a lower form. In cells four times as large, relaxed again in r²SCAN at the lower cutoff and with no new search, 55 formation energies moved by 0.13 eV, and 39 levels by 0.12 (root mean squares; both about 9% of that gap). Those of charged added O, of two holes and of two trapped electrons moved by up to 0.5. At the same structures, 16 r²SCAN levels differed in VASP by 0.04 eV, and 47 formation energies by 0.08 (root mean squares; 3 and 6% of that gap). From each method's conduction edge, 27 two-electron levels of added O, and of N, F or Cl in an O's place, lay on average 0.60 eV higher in r²SCAN than in the RPA with G₀W₀'s edge, and 0.42 higher in HSE06 (20 and 14% of G₀W₀'s gap). DD-PBE0's and HISS's differed from the RPA's by 2 and 4% of it (root mean squares).", "lab_check": "No energy or level of this defect in an amorphous film was compared with a measurement, so those and their trends with composition are unchecked. We found no sound measured energy of a peroxide of In, Ga or Zn. In crystals, the enthalpies of making Li₂O₂, SrO₂ and BaO₂ from their metals' oxides and O₂ were compared with measured ones, at 298 K and with r²SCAN's harmonic modes. HSE06's were too high by 0.29 eV for each added O (a root mean square; 49% of their size), which misses our bar of 0.2 eV, DD-PBE0's by 49%, HISS's by 41% and r²SCAN's by 27%. HSE06's changes between metals were off by 17% of the measured changes, within our bar of 50%. HSE06's gap of amorphous InGaZnO₄ is 21% under measured ones, and DD-PBE0's and HISS's are 8 to 9% over.", "cell": {"atoms": "In36 Zn36 O90", "side_Å": 12.76, "film's_density_g/cm³": 6.32}, "site": "cell 4, site 161, an O that was chosen at random, apart from its cell's others", "cell's_gap_eV": {"r²SCAN": 0.91, "HSE06": 1.94, "DD-PBE0": 2.61, "HISS": 2.85, "HSE06, relaxed": 2.01}, "calculated_static_permittivity_in_the_correction": 14.6, "charges": [{"charge": "0", "starting_structures": "45", "it_is": "a peroxide ion", "bonds": ["O–O at 1.483 Å"], "its_anions": [{"atom": "O", "its_metals_(and_how_many_O_each_has)": "Zn at 2.12 Å (5 O), In at 2.19 Å (6 O)", "Bader_charge_e": -0.67}, {"atom": "O", "its_metals_(and_how_many_O_each_has)": "In at 2.25 Å (5 O), In at 2.34 Å (6 O), In at 2.55 Å (6 O)", "Bader_charge_e": -0.75}], "from_the_chosen_site_Å": 2.71, "film's_change": {"furthest_move": "Zn by 0.50 Å", "bonds_broken": "1 Zn–O"}, "atoms_within_3.5_Å_xyz": "O -0.05 -0.34 0.66; O 0.05 0.34 -0.66; Zn 1.16 -2.00 0.11; In -1.09 -1.03 -2.03; In 1.26 0.46 2.22; In -1.43 2.13 -0.91; O -2.54 1.12 0.51; O -0.51 -2.71 -0.71; In 2.09 1.81 -1.07; O 1.95 2.15 0.99; O 2.46 -1.24 1.36; Zn -3.10 -0.70 0.26; O 0.31 2.85 -1.70; O -1.47 0.78 -2.96", "its_own_atoms'_wavenumbers_cm⁻¹": [883, 413, 349, 318, 287, 202], "highest_filled_Kohn–Sham_level,_where_it's_over_the_valence_edge_and_lies_at_the_defect,_from_the_conduction_edge_eV": {"r²SCAN": -0.7, "HSE06": -1.78, "HSE06, relaxed": -1.75}, "formation_energy_eV": {"r²SCAN": 0.47, "HSE06": 0.66, "DD-PBE0": 0.66, "HISS": 0.6, "HSE06, relaxed": 0.65}, "to_add_for_a_free_energy_eV": {"against": "0.2 bar of O₂"}}, {"charge": "−1", "starting_structures": "8", "its_anions": [{"atom": "O", "its_metals_(and_how_many_O_each_has)": "Zn at 2.00 Å (5 O), In at 2.16 Å (5 O), Zn at 2.20 Å (5 O), In at 2.22 Å (6 O)", "Bader_charge_e": -1.08, "spin": 0.36}], "atoms_with_at_least_0.1_of_the_hole's_spin": [{"atom": "O", "its_metals_(and_how_many_O_each_has)": "Zn at 1.97 Å (5 O), Zn at 2.06 Å (4 O), In at 2.14 Å (6 O), Zn at 2.42 Å (5 O)", "Bader_charge_e": -1.04, "spin": 0.44, "is_the_defect's_own_atom": false}, {"atom": "O", "its_metals_(and_how_many_O_each_has)": "Zn at 2.00 Å (5 O), In at 2.16 Å (5 O), Zn at 2.20 Å (5 O), In at 2.22 Å (6 O)", "Bader_charge_e": -1.08, "spin": 0.36, "from_the_first_Å": 2.41, "is_the_defect's_own_atom": true}], "from_the_chosen_site_Å": 4.88, "film's_change": {"furthest_move": "In by 1.31 Å", "move_over_0.5_Å": "1 In, 1 Zn and 1 O", "bonds_broken": "3 In–O and 1 Zn–O", "bonds_made": "2 In–O and 1 Zn–O"}, "atoms_within_3.5_Å_xyz": "O 0.00 0.00 0.00; Zn -1.49 -0.31 -1.30; In -0.75 -0.37 2.00; Zn -0.85 2.03 0.15; In 1.48 -1.65 0.09; O 2.39 0.26 -0.19; O -1.93 -1.48 0.52; O -0.86 1.58 -1.82; O 1.22 -1.22 2.15; O -0.59 1.65 2.34; O 0.78 3.12 0.21; O 1.41 -2.25 -1.92; Zn 1.15 2.37 1.97; Zn 2.50 0.28 -2.25; Zn 2.60 2.21 -0.05", "formation_energy_eV": {"r²SCAN": 0.55, "HSE06": 0.81, "DD-PBE0": 0.52, "HISS": 0.46, "HSE06, relaxed": 0.77}, "of_which_the_images'_correction_in_r²SCAN_eV": 0.04, "the_hole_as_it_relaxed_in_HSE06_directly,_with_that_method's_lengths_and_spins": {"its_anions": [{"atom": "O", "its_metals_(and_how_many_O_each_has)": "Zn at 2.02 Å (5 O), In at 2.15 Å (5 O), Zn at 2.21 Å (5 O), In at 2.22 Å (6 O)", "spin": 0.32}], "atoms_with_at_least_0.1_of_the_hole's_spin": [{"atom": "O", "its_metals_(and_how_many_O_each_has)": "Zn at 2.00 Å (5 O), Zn at 2.10 Å (4 O), In at 2.15 Å (6 O), Zn at 2.48 Å (5 O)", "spin": 0.58, "is_the_defect's_own_atom": false}, {"atom": "O", "its_metals_(and_how_many_O_each_has)": "Zn at 2.02 Å (5 O), In at 2.15 Å (5 O), Zn at 2.21 Å (5 O), In at 2.22 Å (6 O)", "spin": 0.32, "from_the_first_Å": 2.31, "is_the_defect's_own_atom": true}], "from_the_chosen_site_Å": 4.9, "from_the_other_charges'_forms_Å": {"0": 5.3, "−2": 0.2}, "film's_change": {"furthest_move": "In by 1.35 Å", "move_over_0.5_Å": "1 In, 1 Zn and 1 O", "bonds_broken": "3 In–O and 1 Zn–O", "bonds_made": "2 In–O and 1 Zn–O"}, "formation_energy_eV": {"HSE06, relaxed": 0.77}}}, {"charge": "−2", "starting_structures": "39", "it_is": "an oxide ion", "its_anions": [{"atom": "O", "its_metals_(and_how_many_O_each_has)": "Zn at 1.95 Å (5 O), Zn at 2.05 Å (5 O), In at 2.11 Å (5 O), In at 2.20 Å (6 O)", "Bader_charge_e": -1.28}], "from_the_chosen_site_Å": 4.91, "film's_change": {"furthest_move": "In by 1.41 Å", "move_over_0.5_Å": "1 In, 1 Zn and 2 O", "bonds_broken": "3 In–O and 1 Zn–O", "bonds_made": "2 In–O and 1 Zn–O"}, "atoms_within_3.5_Å_xyz": "O 0.00 0.00 0.00; Zn -1.40 -0.40 -1.29; Zn -0.69 1.93 0.07; In -0.73 -0.43 1.93; In 1.56 -1.54 0.07; O -0.73 1.52 -1.91; O -1.88 -1.66 0.56; O 1.27 -1.24 2.14; O 2.84 0.13 -0.16; O -0.48 1.55 2.41; O 0.92 3.03 0.23; Zn 1.26 2.22 1.97; O 1.55 -2.28 -1.91; Zn 2.74 2.08 -0.04; O -1.19 -1.30 -3.02; Zn 2.69 0.20 -2.23", "its_own_atoms'_wavenumbers_cm⁻¹": [543, 444, 401], "highest_filled_Kohn–Sham_level,_where_it's_over_the_valence_edge_and_lies_at_the_defect,_from_the_conduction_edge_eV": {"r²SCAN": -0.56, "HSE06": -1.59, "DD-PBE0": -2.26, "HISS": -2.51, "HSE06, relaxed": -1.63}, "formation_energy_eV": {"r²SCAN": 0.07, "HSE06": -0.09, "DD-PBE0": -0.69, "HISS": -1.01, "HSE06, relaxed": -0.15}, "of_which_the_images'_correction_in_r²SCAN_eV": 0.28, "to_add_for_a_free_energy_eV": {"against": "0.2 bar of O₂", "100 °C": 0.4}}], "between_the_charges'_forms_in_r²SCAN_Å": {"0 and −1": 5.3, "0 and −2": 5.3, "−1 and −2": 0.2}, "levels_from_the_conduction_edge_eV": {"(0/−2)": {"r²SCAN": -0.2, "HSE06": -0.38, "DD-PBE0": -0.67, "HISS": -0.81, "HSE06, relaxed": -0.4}, "(0/−1)": {"r²SCAN": 0.08, "HSE06": 0.15, "DD-PBE0": -0.14, "HISS": -0.14, "HSE06, relaxed": 0.12}, "(−1/−2)": {"r²SCAN": -0.48, "HSE06": -0.9, "DD-PBE0": -1.21, "HISS": -1.47, "HSE06, relaxed": -0.92}}, "those_levels_over_the_valence_edge_eV": {"(0/−2)": {"r²SCAN": 0.71, "HSE06": 1.56, "DD-PBE0": 1.93, "HISS": 2.04, "HSE06, relaxed": 1.6}, "(0/−1)": {"r²SCAN": 0.99, "HSE06": 2.08, "DD-PBE0": 2.47, "HISS": 2.7, "HSE06, relaxed": 2.12}, "(−1/−2)": {"r²SCAN": 0.43, "HSE06": 1.03, "DD-PBE0": 1.4, "HISS": 1.38, "HSE06, relaxed": 1.09}}, "correlation_energy_U,_the_second_electron's_level_less_the_first's_eV": {"r²SCAN": -0.56, "HSE06": -1.05, "DD-PBE0": -1.07, "HISS": -1.32, "HSE06, relaxed": -1.04}, "stablest_of_these_charges_at_the_conduction_edge,_before_any_hop": {"r²SCAN": "−2", "HSE06": "−2", "DD-PBE0": "−2", "HISS": "−2", "HSE06, relaxed": "−2"}, "those_methods_agree_on_it": true, "notes": ["At charge −1, the film doesn't go back once the defect is undone, but in r²SCAN stays 0.21 eV over where it began.", "At charge −2, the film doesn't go back once the defect is undone, but in r²SCAN stays 0.24 eV over where it began."], "note_on_the_runs": "A run of rough relaxations has up to four, with the time of all and the steps of the longest.", "run_times": ["rough r²SCAN relaxations of a search, in our DFT code, 34 runs (162 to 163 atoms): 141 to 1,024 s each on 4 vCPUs (AMD EPYC, Intel Xeon).", "relaxations with a learned potential, and not DFT, 2 runs (163 atoms): 7 s each on one shared H100.", "r²SCAN relaxation and single point, in our DFT code, 5 runs (162 to 163 atoms): 238 to 925 s each on 8 vCPUs (AMD EPYC 9755).", "single points in HSE06, DD-PBE0, HISS, with the search for lower states, in our DFT code, 3 runs (163 atoms): 39 to 132 s each on one H100.", "HSE06 relaxation and single point, in our DFT code, 4 runs (163 atoms): 20 to 52 s each on one H100.", "r²SCAN force constants by finite differences, in our DFT code, 3 runs (162 to 163 atoms): 191 to 761 s each on 8 vCPUs (AMD EPYC, AMD EPYC 9755).", "the molecule O₂ in each method, in our DFT code (2 atoms): 44 s on one H200.", "rough r²SCAN relaxations of a search, in our DFT code (162 atoms): 11 s on one H200.", "r²SCAN relaxation and single point, in our DFT code (162 atoms): 17 s on one H200.", "single points in HSE06, DD-PBE0, HISS, with the search for lower states, in our DFT code (162 atoms): 47 s on one H200.", "HSE06 relaxation and single point, in our DFT code (162 atoms): 29 s on one H200.", "single points in r²SCAN, HSE06, DD-PBE0, HISS, with the search for lower states, in our DFT code (162 atoms): 127 s on one H200.", "single points in HSE06, with the search for lower states, in our DFT code (162 atoms): 40 s on one H200."]}